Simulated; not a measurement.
{"formula": "Ra2MgPuO6", "space_group": "Fm-3m", "property": "altermagnetism and spin splitting", "method": {"name": "r²SCAN+U (U = 1 eV on Pu)", "program": "dft", "known_error": "Its classing of a given order agreed with a second analysis for all 137 antiferromagnets in our tests, so it is as sure as the calculated order and structure."}, "notes": ["The values leave out spin–orbit coupling.", "The remaining notes are on the crystal's structure and ground state.", "Nearly all the compounds of Ra from which the hull is built are copies of like elements' compounds, so a missing competing phase is likelier than usual.", "The moments on plutonium are the spins alone, without the orbital moment, which opposes the spin and is usually as large or larger. The real moments on plutonium, and their order, may be quite different, or they may vanish.", "With spin–orbit coupling a gap in r²SCAN+U is usually too narrow, so it needn't be nearer the real one than the gap without.", "r²SCAN+U can choose the wrong magnetic order, or give one to a crystal that really has none."], "caution": "The crystal's structure or ground state is in some doubt; see the notes after the results.", "values": {"is_altermagnet": false, "largest_spin_moment_within_a_sphere_μB": 2.14}, "structure": {"cell": {"a": 8.466}, "sites": [["Ra", "8c", 0.25, 0.25, 0.25], ["Mg", "4a", 0, 0, 0], ["Pu", "4b", 0.5, 0.5, 0.5], ["O", "24e", 0.2546, 0, 0]], "relaxed_in": "r²SCAN+U (U = 1 eV on Pu)", "starting_structure": "a guess, made by putting other elements into another crystal's structure, with its cell estimated from like compounds, by learned potentials and a fit to DFT's volumes"}, "ground_state": {"method": "r²SCAN+U", "program": "dft", "energy_above_hull_meV_per_atom": 0, "magnetic_order": "antiferromagnetic"}, "notes_on_the_results": {"notes": ["In the calculated order, spins are opposed in 2/3 of the Pu–Pu pairs at 5.99 Å and in none at 8.47 Å. The real crystal's pattern can be another.", "It isn't an altermagnet, since a translation takes one spin's atoms to the other's, which makes the two spins' bands the same at every k-point. None of the orders that were searched is one.", "The remaining notes are on the crystal's structure and ground state.", "An order of the f orbitals strains the crystal by up to 0.4%, which is averaged out in the structure that is given."]}}